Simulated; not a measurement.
{"formula": "Rb4SnSiTe6", "space_group": "P1", "property": "Bader charges", "method": {"name": "r²SCAN+rVV10, with Bader's analysis of the density", "program": "our DFT code", "known_error": "In our tests on over 100 crystals, our DFT code's and VASP's mean charges of an element differed by 0.01 e in the median, and by about 0.3 e at most, in perchlorates, where our DFT code's match a calculation with all the electrons."}, "notes": ["Sites are numbered by element in the order of the structure's list, and are given only where an element's atoms differ by 0.05 e or more.", "A Bader charge is not an oxidation state: in a salt it's usually smaller, and in an alloy it also counts how the atoms share the space.", "Our own script averages the atoms' charges, and gives any maximum of the density on a bond between two like atoms of a non-metal or metalloid to those atoms.", "The values leave out spin–orbit coupling.", "The remaining notes are on the crystal's structure and ground state.", "The gap in r²SCAN+rVV10 is typically 20 to 30% too narrow, by our tests."], "values": {"mean_charges_e": {"Rb": 0.8, "Sn": 0.79, "Si": 0.92, "Te": -0.82}, "charges_of_unlike_sites_e": {"Te1": -0.69, "Te2": -0.92, "Te3": -0.87, "Te4": -0.68, "Te5": -0.85, "Te6": -0.91}, "mean_basin_volumes_Å3": {"Rb": 30.9, "Sn": 26.2, "Si": 16.5, "Te": 54.8}}, "structure": {"cell": {"a": 7.474, "b": 8.047, "c": 9.52, "alpha": 73.67, "beta": 73.2, "gamma": 67.24}, "sites": [["Rb", "1a", 0, 0, 0], ["Rb", "1a", 0.2472, 0.3356, 0.2078], ["Rb", "1a", 0.4646, 0.7366, 0.4315], ["Rb", "1a", 0.729, 0.0559, 0.6376], ["Sn", "1a", 0.7217, 0.5894, 0.0048], ["Si", "1a", 1.0062, 0.4723, 0.6329], ["Te", "1a", 0.1026, 0.5726, 0.8325], ["Te", "1a", 0.2067, 0.1532, 0.6057], ["Te", "1a", 0.5083, 0.9396, 0.0315], ["Te", "1a", 0.6536, 0.4778, 0.7733], ["Te", "1a", 0.7318, 0.3244, 0.252], ["Te", "1a", 0.9913, 0.7142, 0.4042]], "relaxed_in": "r²SCAN+rVV10", "starting_structure": "a calculated one from the Open Quantum Materials Database"}, "ground_state": {"method": "r²SCAN+rVV10", "program": "our DFT code", "energy_above_hull_meV_per_atom": 18, "magnetic_order": "none"}, "run_times": {"this_property": ["Our DFT code, r²SCAN+rVV10 single point with Bader charges (12 atoms, 90 k-points): 19 s on 16 vCPUs (AMD EPYC)."]}}